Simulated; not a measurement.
{"formula": "ThS", "space_group": "Fm-3m", "property": "relaxed structure and ground state", "method": {"name": "optB86b-vdW", "program": "VASP 6.6.1", "in_general": "The crystal is relaxed with density functional theory in VASP, a plane-wave PAW code, using optB86b-vdW, a nonlocal van der Waals functional, with spin. DFT starts from a learned potential's guess (PET-MAD or PET-OMat) where that lies near the starting structure, and from the starting structure too where the guess goes far. A few collinear magnetic orders are tried wherever a moment survives, and the relaxation keeps the starting symmetry unless such an order lowers it. All this is at 0 K, for perfectly ordered crystals, without zero-point energy, spin–orbit coupling or a Hubbard U. VASP gives the energies, forces and stresses, and our own optimiser moves the atoms and the cell, with the stress corrected for the finite cutoff."}, "notes": ["Thorium has no stable isotope, so this crystal is radioactive."], "values": {"volume_Å3_per_atom": 23.1, "density_g_per_cm3": 9.49, "formation_energy_eV_per_atom": -1.946, "band_gap_eV": 0.0, "magnetic_order": "none"}, "structure": {"cell": {"a": 5.696}, "sites": [["Th", "4a", 0, 0, 0], ["S", "4b", 0.5, 0.5, 0.5]], "relaxed_in": "optB86b-vdW", "starting_structure": "a measured one from the Crystallography Open Database", "before_relaxation": {"space_group": "Fm-3m", "cell": {"a": 5.671}, "sites": [["Th", "4a", 0, 0, 0], ["S", "4b", 0.5, 0.5, 0.5]]}}, "measured": ["Measured at an unlisted temperature: a = 5.671 Å (Lovell et al., Journal of Nuclear Materials 39, 303, 1971; COD 1538652). The relaxed volume is 1.3% larger."], "notes_on_the_results": {"notes": ["Relaxed ThS: space group Fm-3m, 2 atoms in the primitive cell, 23.10 Å³ per atom, 9.49 g/cm³", "Neighbours: Th has 6 S at 2.85 Å [ThS₆ octahedron]. S has 6 Th at 2.85 Å.", "Formation energy: −1.946 eV per atom, from fcc Th (space group Fm-3m) and orthorhombic S₈ (space group Fddd).", "Magnetism: no moments. No lower state came from starting with parallel spins. The first, coarse run had moments, which died in the relaxation.", "Band gap (optB86b-vdW): none, so it is a metal. The density of states at the Fermi level, averaged over about 0.1 eV, is 0.69 per eV per atom."]}, "run_times": {"this_calculation": ["VASP, optB86b-vdW single point, 3 runs (2 atoms, light settings): from 12 s (1,024 k-points) to 40 s (5×5×5 k-mesh, spin-polarised) on 16 vCPUs, summing to 68 s.", "The learned potential PET-OMat, finite-difference Hessian to precondition DFT's relaxation, 3 runs (2 atoms): 8 to 10 s each on 4 vCPUs (Intel Xeon), summing to 26 s.", "VASP, optB86b-vdW relaxation, 3 runs (2 atoms): from 58 s to 2.0 min (both of those: 1,024 k-points, spin-polarised, 4 steps) on 16 vCPUs, summing to 4.2 min.", "VASP, optB86b-vdW single point with band energies (2 atoms, 1,024 k-points, bands at 96 k-points): 29 s on 16 vCPUs (Intel Xeon).", "Together these used 94 vCPU-minutes."]}}